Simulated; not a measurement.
{"series": "A free film of a compound in the phase polar orthorhombic (Pca2₁) with (111) faces, 2 layers of cations thick, at its crystal's own lattice, with 1 × (OH⁻ added on the polarisation's positive face and H⁺ added on its negative one) in the cell", "what_changes": "the compound", "about": "These values are gathered from the members' own records, and the series may have further members that aren't given here. A pair of members is compared in the methods that have both. The methods disagree on it if two put it in opposite orders, each by more than any stated margin, and it's otherwise too close to tell if one is within that margin. Signs are counted likewise. A percentage is null where the mean size is within the margin. Agreement between methods doesn't show that they're right.", "quantities": [{"quantity": "the mean surface energy of its two faces, against free H2O at 0 K, in J/m²", "methods_and_checks": ["Single points, in VASP unless another code is named, on r²SCAN+rVV10 structures that the learned potential PET-MAD searched, at 0 K with static nuclei. One-shot HSE06 is HSE06's energy and levels on r²SCAN+rVV10's orbitals, without self-consistency. It hasn't been checked against measurements. A search with twice the effort, from another seed, found a lower form, by over 0.02 J/m², in 3 of 34 films with an ending or moved ions that keep their phase. The largest gain was 0.09 J/m², or 8% of their mean surface energy. The records give the forms so found, but a film with no such start may have missed as much."], "members": [{"member": "HfO2", "note": "Its polar shift is only rough, and can be off by up to 40% of the crystal's. It's taken from its middle cations' bonded anions alone, as the film is too thin or too rearranged for their whole cages.", "r²SCAN+rVV10": 1.267, "r²SCAN": 1.051, "PBEsol": 0.995, "LDA": 1.174, "one-shot HSE06": 0.952, "HSE06": 0.947}, {"member": "ZrO2", "note": "Its polar shift is only rough, and can be off by up to 40% of the crystal's. It's taken from its middle cations' bonded anions alone, as the film is too thin or too rearranged for their whole cages.", "r²SCAN+rVV10": 1.157, "r²SCAN": 0.964, "PBEsol": 0.932, "LDA": 1.099, "one-shot HSE06": 0.91, "HSE06": 0.908}, {"member": "Hf0.5Zr0.5O2", "note": "Its polar shift is only rough, and can be off by up to 40% of the crystal's. It's taken from its middle cations' bonded anions alone, as the film is too thin or too rearranged for their whole cages.", "r²SCAN+rVV10": 1.209, "r²SCAN": 1.007, "PBEsol": 0.963, "LDA": 1.135, "one-shot HSE06": 0.938, "HSE06": 0.934}], "agreement": {"margin": 0.02, "all methods": {"on_each_member's_sign": {"agree": 3, "disagree": 0}, "on_each_pair's_order": {"agree": 2, "disagree": 0, "too_close_to_tell": 1}}, "r²SCAN against r²SCAN+rVV10": {"on_each_member's_sign": {"agree": 3, "disagree": 0}, "on_each_pair's_order": {"agree": 3, "disagree": 0}, "mean_difference": -0.204, "mean_absolute_difference_as_percent_of_the_mean_size": 16.8, "mean_absolute_difference_in_changes_between_members_as_percent_of_their_mean_size": 20.9}, "PBEsol against r²SCAN+rVV10": {"on_each_member's_sign": {"agree": 3, "disagree": 0}, "on_each_pair's_order": {"agree": 3, "disagree": 0}, "mean_difference": -0.248, "mean_absolute_difference_as_percent_of_the_mean_size": 20.5, "mean_absolute_difference_in_changes_between_members_as_percent_of_their_mean_size": 42.7}, "LDA against r²SCAN+rVV10": {"on_each_member's_sign": {"agree": 3, "disagree": 0}, "on_each_pair's_order": {"agree": 3, "disagree": 0}, "mean_difference": -0.075, "mean_absolute_difference_as_percent_of_the_mean_size": 6.2, "mean_absolute_difference_in_changes_between_members_as_percent_of_their_mean_size": 31.8}, "one-shot HSE06 against r²SCAN+rVV10": {"on_each_member's_sign": {"agree": 3, "disagree": 0}, "on_each_pair's_order": {"agree": 2, "disagree": 0, "too_close_to_tell": 1}, "mean_difference": -0.278, "mean_absolute_difference_as_percent_of_the_mean_size": 22.9, "mean_absolute_difference_in_changes_between_members_as_percent_of_their_mean_size": 61.8}, "HSE06 against r²SCAN+rVV10": {"on_each_member's_sign": {"agree": 3, "disagree": 0}, "on_each_pair's_order": {"agree": 2, "disagree": 0, "too_close_to_tell": 1}, "mean_difference": -0.281, "mean_absolute_difference_as_percent_of_the_mean_size": 23.2, "mean_absolute_difference_in_changes_between_members_as_percent_of_their_mean_size": 64.5}}}, {"quantity": "the film's energy over the compound's usual crystal, against free H2O at 0 K, in meV per cation", "methods_and_checks": ["Single points, in VASP unless another code is named, on r²SCAN+rVV10 structures that the learned potential PET-MAD searched, at 0 K with static nuclei. One-shot HSE06 is HSE06's energy and levels on r²SCAN+rVV10's orbitals, without self-consistency. It hasn't been checked against measurements. A search with twice the effort, from another seed, found a lower form, by over 0.02 J/m², in 3 of 34 films with an ending or moved ions that keep their phase. The largest gain was 0.09 J/m², or 8% of their mean surface energy. The records give the forms so found, but a film with no such start may have missed as much."], "members": [{"member": "HfO2", "note": "Its polar shift is only rough, and can be off by up to 40% of the crystal's. It's taken from its middle cations' bonded anions alone, as the film is too thin or too rearranged for their whole cages.", "r²SCAN+rVV10": 932.9, "r²SCAN": 798.6, "PBEsol": 757.6, "LDA": 871.2, "one-shot HSE06": 738.8, "HSE06": 736.4}, {"member": "ZrO2", "note": "Its polar shift is only rough, and can be off by up to 40% of the crystal's. It's taken from its middle cations' bonded anions alone, as the film is too thin or too rearranged for their whole cages.", "r²SCAN+rVV10": 860.9, "r²SCAN": 738.0, "PBEsol": 717.9, "LDA": 824.9, "one-shot HSE06": 712.3, "HSE06": 711.3}, {"member": "Hf0.5Zr0.5O2", "note": "Its polar shift is only rough, and can be off by up to 40% of the crystal's. It's taken from its middle cations' bonded anions alone, as the film is too thin or too rearranged for their whole cages.", "r²SCAN+rVV10": 895.2, "r²SCAN": 767.6, "PBEsol": 737.1, "LDA": 846.8, "one-shot HSE06": 730.2, "HSE06": 728.3}], "agreement": {"margin": 3.0, "all methods": {"on_each_member's_sign": {"agree": 3, "disagree": 0}, "on_each_pair's_order": {"agree": 3, "disagree": 0}}, "r²SCAN against r²SCAN+rVV10": {"on_each_member's_sign": {"agree": 3, "disagree": 0}, "on_each_pair's_order": {"agree": 3, "disagree": 0}, "mean_difference": -128.0, "mean_absolute_difference_as_percent_of_the_mean_size": 14.3, "mean_absolute_difference_in_changes_between_members_as_percent_of_their_mean_size": 15.8}, "PBEsol against r²SCAN+rVV10": {"on_each_member's_sign": {"agree": 3, "disagree": 0}, "on_each_pair's_order": {"agree": 3, "disagree": 0}, "mean_difference": -159.0, "mean_absolute_difference_as_percent_of_the_mean_size": 17.7, "mean_absolute_difference_in_changes_between_members_as_percent_of_their_mean_size": 44.9}, "LDA against r²SCAN+rVV10": {"on_each_member's_sign": {"agree": 3, "disagree": 0}, "on_each_pair's_order": {"agree": 3, "disagree": 0}, "mean_difference": -48.7, "mean_absolute_difference_as_percent_of_the_mean_size": 5.4, "mean_absolute_difference_in_changes_between_members_as_percent_of_their_mean_size": 35.7}, "one-shot HSE06 against r²SCAN+rVV10": {"on_each_member's_sign": {"agree": 3, "disagree": 0}, "on_each_pair's_order": {"agree": 3, "disagree": 0}, "mean_difference": -169.0, "mean_absolute_difference_as_percent_of_the_mean_size": 18.9, "mean_absolute_difference_in_changes_between_members_as_percent_of_their_mean_size": 63.2}, "HSE06 against r²SCAN+rVV10": {"on_each_member's_sign": {"agree": 3, "disagree": 0}, "on_each_pair's_order": {"agree": 3, "disagree": 0}, "mean_difference": -171.0, "mean_absolute_difference_as_percent_of_the_mean_size": 19.1, "mean_absolute_difference_in_changes_between_members_as_percent_of_their_mean_size": 65.1}}}, {"quantity": "the film's gap, in eV", "methods_and_checks": ["Single points, in VASP unless another code is named, on r²SCAN+rVV10 structures that the learned potential PET-MAD searched, at 0 K with static nuclei. One-shot HSE06 is HSE06's energy and levels on r²SCAN+rVV10's orbitals, without self-consistency. The crystals' ionisation energies in HSE06, one-shot or self-consistent, against 9 from photoemission on oxides and GaN: 7% off on average (our mark is 10%), and 3 are too large in size; the changes between them are 71% off (mark 50%), and 24 of 27 go the right way. This missed our marks. A search with twice the effort, from another seed, found a lower form, by over 0.02 J/m², in 3 of 34 films with an ending or moved ions that keep their phase. The largest gain was 0.09 J/m², or 8% of their mean surface energy. The records give the forms so found, but a film with no such start may have missed as much. With hydrogen on the faces, the levels depend on which of several nearly tied arrangements is lowest. In 33 of our first 94 watered films with several forms, those within 0.1 eV of each other differed by over 0.5 eV in the vacuum's step, and by up to 1.9 eV, or 30% of an ionisation energy. One-shot gaps are wider than self-consistent ones by 10% in TiO2, 32% in CeO2, and within 5% of them in our other compounds that had both."], "members": [{"member": "HfO2", "note": "Its polar shift is only rough, and can be off by up to 40% of the crystal's. It's taken from its middle cations' bonded anions alone, as the film is too thin or too rearranged for their whole cages.", "r²SCAN+rVV10": 4.53, "one-shot HSE06": 5.71, "HSE06": 5.57}, {"member": "ZrO2", "note": "Its polar shift is only rough, and can be off by up to 40% of the crystal's. It's taken from its middle cations' bonded anions alone, as the film is too thin or too rearranged for their whole cages.", "r²SCAN+rVV10": 4.03, "one-shot HSE06": 5.23, "HSE06": 5.12}, {"member": "Hf0.5Zr0.5O2", "note": "Its polar shift is only rough, and can be off by up to 40% of the crystal's. It's taken from its middle cations' bonded anions alone, as the film is too thin or too rearranged for their whole cages.", "r²SCAN+rVV10": 4.11, "one-shot HSE06": 5.31, "HSE06": 5.19}], "agreement": {"margin": 0.05, "all methods": {"on_each_member's_sign": {"agree": 3, "disagree": 0}, "on_each_pair's_order": {"agree": 3, "disagree": 0}}, "one-shot HSE06 against r²SCAN+rVV10": {"on_each_member's_sign": {"agree": 3, "disagree": 0}, "on_each_pair's_order": {"agree": 3, "disagree": 0}, "mean_difference": 1.19, "mean_absolute_difference_as_percent_of_the_mean_size": 28.3, "mean_absolute_difference_in_changes_between_members_as_percent_of_their_mean_size": 4.0}, "HSE06 against r²SCAN+rVV10": {"on_each_member's_sign": {"agree": 3, "disagree": 0}, "on_each_pair's_order": {"agree": 3, "disagree": 0}, "mean_difference": 1.07, "mean_absolute_difference_as_percent_of_the_mean_size": 25.3, "mean_absolute_difference_in_changes_between_members_as_percent_of_their_mean_size": 10.0}}}, {"quantity": "the crystal's ionisation energy through the film's faces, as their mean, in eV", "methods_and_checks": ["Single points, in VASP unless another code is named, on r²SCAN+rVV10 structures that the learned potential PET-MAD searched, at 0 K with static nuclei. One-shot HSE06 is HSE06's energy and levels on r²SCAN+rVV10's orbitals, without self-consistency. The crystals' ionisation energies in HSE06, one-shot or self-consistent, against 9 from photoemission on oxides and GaN: 7% off on average (our mark is 10%), and 3 are too large in size; the changes between them are 71% off (mark 50%), and 24 of 27 go the right way. This missed our marks. A search with twice the effort, from another seed, found a lower form, by over 0.02 J/m², in 3 of 34 films with an ending or moved ions that keep their phase. The largest gain was 0.09 J/m², or 8% of their mean surface energy. The records give the forms so found, but a film with no such start may have missed as much. With hydrogen on the faces, the levels depend on which of several nearly tied arrangements is lowest. In 33 of our first 94 watered films with several forms, those within 0.1 eV of each other differed by over 0.5 eV in the vacuum's step, and by up to 1.9 eV, or 30% of an ionisation energy. One-shot gaps are wider than self-consistent ones by 10% in TiO2, 32% in CeO2, and within 5% of them in our other compounds that had both."], "members": [{"member": "HfO2", "note": "Its polar shift is only rough, and can be off by up to 40% of the crystal's. It's taken from its middle cations' bonded anions alone, as the film is too thin or too rearranged for their whole cages.", "r²SCAN+rVV10": 6.95, "one-shot HSE06": 7.7, "HSE06": 7.69}, {"member": "ZrO2", "note": "Its polar shift is only rough, and can be off by up to 40% of the crystal's. It's taken from its middle cations' bonded anions alone, as the film is too thin or too rearranged for their whole cages.", "r²SCAN+rVV10": 6.72, "one-shot HSE06": 7.48, "HSE06": 7.44}, {"member": "Hf0.5Zr0.5O2", "note": "Its polar shift is only rough, and can be off by up to 40% of the crystal's. It's taken from its middle cations' bonded anions alone, as the film is too thin or too rearranged for their whole cages.", "r²SCAN+rVV10": 6.77, "one-shot HSE06": 7.52, "HSE06": 7.49}], "agreement": {"margin": 0.05, "all methods": {"on_each_member's_sign": {"agree": 3, "disagree": 0}, "on_each_pair's_order": {"agree": 2, "disagree": 0, "too_close_to_tell": 1}}, "one-shot HSE06 against r²SCAN+rVV10": {"on_each_member's_sign": {"agree": 3, "disagree": 0}, "on_each_pair's_order": {"agree": 2, "disagree": 0, "too_close_to_tell": 1}, "mean_difference": 0.753, "mean_absolute_difference_as_percent_of_the_mean_size": 11.1, "mean_absolute_difference_in_changes_between_members_as_percent_of_their_mean_size": 4.3}, "HSE06 against r²SCAN+rVV10": {"on_each_member's_sign": {"agree": 3, "disagree": 0}, "on_each_pair's_order": {"agree": 2, "disagree": 0, "too_close_to_tell": 1}, "mean_difference": 0.727, "mean_absolute_difference_as_percent_of_the_mean_size": 10.7, "mean_absolute_difference_in_changes_between_members_as_percent_of_their_mean_size": 8.7}}}, {"quantity": "the energy of the change from the bare film, against free H2O at 0 K, in eV for each pair of charges", "methods_and_checks": ["Single points, in VASP unless another code is named, on r²SCAN+rVV10 structures that the learned potential PET-MAD searched, at 0 K with static nuclei. One-shot HSE06 is HSE06's energy and levels on r²SCAN+rVV10's orbitals, without self-consistency. It hasn't been checked against measurements. A search with twice the effort, from another seed, found a lower form, by over 0.02 J/m², in 3 of 34 films with an ending or moved ions that keep their phase. The largest gain was 0.09 J/m², or 8% of their mean surface energy. The records give the forms so found, but a film with no such start may have missed as much."], "members": [{"member": "HfO2", "note": "Its polar shift is only rough, and can be off by up to 40% of the crystal's. It's taken from its middle cations' bonded anions alone, as the film is too thin or too rearranged for their whole cages.", "r²SCAN+rVV10": -1.885, "r²SCAN": -1.745, "PBEsol": -1.617, "LDA": -1.973, "one-shot HSE06": -1.557, "HSE06": -1.555}, {"member": "ZrO2", "note": "Its polar shift is only rough, and can be off by up to 40% of the crystal's. It's taken from its middle cations' bonded anions alone, as the film is too thin or too rearranged for their whole cages.", "r²SCAN+rVV10": -1.687, "r²SCAN": -1.522, "PBEsol": -1.362, "LDA": -1.768, "one-shot HSE06": -1.266, "HSE06": -1.27}, {"member": "Hf0.5Zr0.5O2", "note": "Its polar shift is only rough, and can be off by up to 40% of the crystal's. It's taken from its middle cations' bonded anions alone, as the film is too thin or too rearranged for their whole cages.", "r²SCAN+rVV10": -1.815, "r²SCAN": -1.661, "PBEsol": -1.551, "LDA": -1.925, "one-shot HSE06": -1.422, "HSE06": -1.423}], "agreement": {"margin": 0.03, "all methods": {"on_each_member's_sign": {"agree": 3, "disagree": 0}, "on_each_pair's_order": {"agree": 3, "disagree": 0}}, "r²SCAN against r²SCAN+rVV10": {"on_each_member's_sign": {"agree": 3, "disagree": 0}, "on_each_pair's_order": {"agree": 3, "disagree": 0}, "mean_difference": 0.153, "mean_absolute_difference_as_percent_of_the_mean_size": 8.5, "mean_absolute_difference_in_changes_between_members_as_percent_of_their_mean_size": 12.6}, "PBEsol against r²SCAN+rVV10": {"on_each_member's_sign": {"agree": 3, "disagree": 0}, "on_each_pair's_order": {"agree": 3, "disagree": 0}, "mean_difference": 0.286, "mean_absolute_difference_as_percent_of_the_mean_size": 15.9, "mean_absolute_difference_in_changes_between_members_as_percent_of_their_mean_size": 30.8}, "LDA against r²SCAN+rVV10": {"on_each_member's_sign": {"agree": 3, "disagree": 0}, "on_each_pair's_order": {"agree": 3, "disagree": 0}, "mean_difference": -0.093, "mean_absolute_difference_as_percent_of_the_mean_size": 5.2, "mean_absolute_difference_in_changes_between_members_as_percent_of_their_mean_size": 14.6}, "one-shot HSE06 against r²SCAN+rVV10": {"on_each_member's_sign": {"agree": 3, "disagree": 0}, "on_each_pair's_order": {"agree": 3, "disagree": 0}, "mean_difference": 0.381, "mean_absolute_difference_as_percent_of_the_mean_size": 21.2, "mean_absolute_difference_in_changes_between_members_as_percent_of_their_mean_size": 47.0}, "HSE06 against r²SCAN+rVV10": {"on_each_member's_sign": {"agree": 3, "disagree": 0}, "on_each_pair's_order": {"agree": 3, "disagree": 0}, "mean_difference": 0.38, "mean_absolute_difference_as_percent_of_the_mean_size": 21.1, "mean_absolute_difference_in_changes_between_members_as_percent_of_their_mean_size": 43.9}}}, {"quantity": "the mean surface stress, in N/m", "methods_and_checks": ["Single points, in VASP unless another code is named, on r²SCAN+rVV10 structures that the learned potential PET-MAD searched, at 0 K with static nuclei. One-shot HSE06 is HSE06's energy and levels on r²SCAN+rVV10's orbitals, without self-consistency. It hasn't been checked against measurements. A search with twice the effort, from another seed, found a lower form, by over 0.02 J/m², in 3 of 34 films with an ending or moved ions that keep their phase. The largest gain was 0.09 J/m², or 8% of their mean surface energy. The records give the forms so found, but a film with no such start may have missed as much."], "members": [{"member": "HfO2", "note": "Its polar shift is only rough, and can be off by up to 40% of the crystal's. It's taken from its middle cations' bonded anions alone, as the film is too thin or too rearranged for their whole cages.", "r²SCAN+rVV10": 3.46}, {"member": "ZrO2", "note": "Its polar shift is only rough, and can be off by up to 40% of the crystal's. It's taken from its middle cations' bonded anions alone, as the film is too thin or too rearranged for their whole cages.", "r²SCAN+rVV10": 3.73}, {"member": "Hf0.5Zr0.5O2", "note": "Its polar shift is only rough, and can be off by up to 40% of the crystal's. It's taken from its middle cations' bonded anions alone, as the film is too thin or too rearranged for their whole cages.", "r²SCAN+rVV10": 3.98}]}, {"quantity": "the vacuum's level beside the polarisation's negative face, over that beside its positive one, in eV", "methods_and_checks": ["Single points, in VASP unless another code is named, on r²SCAN+rVV10 structures that the learned potential PET-MAD searched, at 0 K with static nuclei. One-shot HSE06 is HSE06's energy and levels on r²SCAN+rVV10's orbitals, without self-consistency. It hasn't been checked against measurements. A search with twice the effort, from another seed, found a lower form, by over 0.02 J/m², in 3 of 34 films with an ending or moved ions that keep their phase. The largest gain was 0.09 J/m², or 8% of their mean surface energy. The records give the forms so found, but a film with no such start may have missed as much. With hydrogen on the faces, the levels depend on which of several nearly tied arrangements is lowest. In 33 of our first 94 watered films with several forms, those within 0.1 eV of each other differed by over 0.5 eV in the vacuum's step, and by up to 1.9 eV, or 30% of an ionisation energy."], "members": [{"member": "HfO2", "note": "Its polar shift is only rough, and can be off by up to 40% of the crystal's. It's taken from its middle cations' bonded anions alone, as the film is too thin or too rearranged for their whole cages.", "r²SCAN+rVV10": -0.77, "r²SCAN": -0.77, "PBEsol": -0.72, "LDA": -0.71}, {"member": "ZrO2", "note": "Its polar shift is only rough, and can be off by up to 40% of the crystal's. It's taken from its middle cations' bonded anions alone, as the film is too thin or too rearranged for their whole cages.", "r²SCAN+rVV10": -0.32, "r²SCAN": -0.32, "PBEsol": -0.31, "LDA": -0.31}, {"member": "Hf0.5Zr0.5O2", "note": "Its polar shift is only rough, and can be off by up to 40% of the crystal's. It's taken from its middle cations' bonded anions alone, as the film is too thin or too rearranged for their whole cages.", "r²SCAN+rVV10": -0.39, "r²SCAN": -0.39, "PBEsol": -0.37, "LDA": -0.37}], "agreement": {"margin": 0.05, "all methods": {"on_each_member's_sign": {"agree": 3, "disagree": 0}, "on_each_pair's_order": {"agree": 3, "disagree": 0}}, "r²SCAN against r²SCAN+rVV10": {"on_each_member's_sign": {"agree": 3, "disagree": 0}, "on_each_pair's_order": {"agree": 3, "disagree": 0}, "mean_difference": 0.0, "mean_absolute_difference_as_percent_of_the_mean_size": 0.0, "mean_absolute_difference_in_changes_between_members_as_percent_of_their_mean_size": 0.0}, "PBEsol against r²SCAN+rVV10": {"on_each_member's_sign": {"agree": 3, "disagree": 0}, "on_each_pair's_order": {"agree": 3, "disagree": 0}, "mean_difference": 0.0267, "mean_absolute_difference_as_percent_of_the_mean_size": 5.4, "mean_absolute_difference_in_changes_between_members_as_percent_of_their_mean_size": 8.9}, "LDA against r²SCAN+rVV10": {"on_each_member's_sign": {"agree": 3, "disagree": 0}, "on_each_pair's_order": {"agree": 3, "disagree": 0}, "mean_difference": 0.03, "mean_absolute_difference_as_percent_of_the_mean_size": 6.1, "mean_absolute_difference_in_changes_between_members_as_percent_of_their_mean_size": 11.1}}}, {"quantity": "the polar shift in the film's middle, as a percentage of the crystal's", "methods_and_checks": ["Single points, in VASP unless another code is named, on r²SCAN+rVV10 structures that the learned potential PET-MAD searched, at 0 K with static nuclei. One-shot HSE06 is HSE06's energy and levels on r²SCAN+rVV10's orbitals, without self-consistency. It hasn't been checked against measurements. A search with twice the effort, from another seed, found a lower form, by over 0.02 J/m², in 3 of 34 films with an ending or moved ions that keep their phase. The largest gain was 0.09 J/m², or 8% of their mean surface energy. The records give the forms so found, but a film with no such start may have missed as much. With hydrogen on the faces, the levels depend on which of several nearly tied arrangements is lowest. In 33 of our first 94 watered films with several forms, those within 0.1 eV of each other differed by over 0.5 eV in the vacuum's step, and by up to 1.9 eV, or 30% of an ionisation energy."], "members": [{"member": "HfO2", "note": "Its polar shift is only rough, and can be off by up to 40% of the crystal's. It's taken from its middle cations' bonded anions alone, as the film is too thin or too rearranged for their whole cages."}, {"member": "ZrO2", "note": "Its polar shift is only rough, and can be off by up to 40% of the crystal's. It's taken from its middle cations' bonded anions alone, as the film is too thin or too rearranged for their whole cages."}, {"member": "Hf0.5Zr0.5O2", "note": "Its polar shift is only rough, and can be off by up to 40% of the crystal's. It's taken from its middle cations' bonded anions alone, as the film is too thin or too rearranged for their whole cages."}]}]}